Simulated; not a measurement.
{"formula": "LaMnOSe2", "space_group": "C2/m", "property": "lattice thermal conductivity", "of": {"temperature_K": 300}, "method": {"name": "the phonons' Boltzmann equation with three-phonon, four-phonon and isotope scattering but none by electrons or spins, and wave-like tunnelling between branches, on forces from r²SCAN", "program": "The DFT code, phono3py 4.13 and FourPhonon 1.3, with our own scripts for the force constants", "known_error": "In our test on six metals, against the lattice's part in published calculations that have the electrons' scattering, three came within 15% and three were about 2 to 4 times too high, and four carbides and nitrides that we checked for their high values were 4 to 9 times too high."}, "notes": ["The crystal is taken as perfectly ordered, and any mixing of its elements on one kind of site, as in a solid solution, would usually lower the conductivity, and greatly if their masses differ widely.", "The conductivity is a mean over directions, for the perfect lattice as it is at 0 K, whether or not that survives to this temperature.", "The force constants were fitted to the forces in 142 randomly displaced supercells, without the long-range forces of Born charges, which need a gap.", "The forces are those of the ferromagnetic state that was calculated, at 0 K. Heat that the spins carry is left out, and so is their scattering of phonons. That scattering would lower the lattice's part, above all where the spins are disordered.", "In r²SCAN the crystal has no gap, or one of under 0.1 eV. Heat that electrons carry, which is most of a good metal's, is left out, and so is their scattering of phonons. In our test, InAs, InSb and black phosphorus, whose calculated gaps are under 0.1 eV, came within 13% of their measured conductivities. Cu, TiC and θ-TaN came within 15% of the lattice's part in published calculations that have that scattering, but W was 4 times as high. Al was about 2 to 3.5 times as high as published even without it. TiN, HfN, TaC and NbC, which were checked for their high values, were 4 to 9 times as high as published lattice parts.", "The strongest bonds set the cubic forces' share, which says little of a loosely held atom.", "The carriers' medians are weighted by the heat that each mode carries, and that of the free path needn't be the product of the other two. These medians follow whichever modes still carry the heat, so more scattering can raise them.", "Branches are counted from the lowest at each wavevector.", "The phonons' mesh has 910 wavevectors, and a listed mode's share of the heat is that of all its equivalent wavevectors together. The modes nearest Γ also stand for the longer waves that the mesh misses, so their shares, and those of the lowest frequencies, depend on the mesh.", "Tunnelling between branches is in the conductivity, and is left out of the shares of the heat and of the medians.", "An element's sites are numbered in the order in which the structure lists them.", "The heat capacity and the diffusivity too are the vibrations' alone.", "The supercells' electrons are smeared by 0.2 eV, which weakens any anomaly that comes from the Fermi surface.", "Wavevectors q are in the reciprocal axes of the conventional cell.", "The remaining notes are on the crystal's structure and ground state.", "Without a U, r²SCAN can turn an insulating sulfide or selenide with moments into a metal, as r²SCAN did GaV₄S₈ in our tests, though most such metals had no gap in HSE06 either.", "r²SCAN can give a metal moments that are too large, or that the real one lacks, and can choose the wrong order."], "structure": {"cell": {"a": 11.499, "b": 3.968, "c": 8.569, "beta": 90.97}, "sites": [["La", "4i", 0.2288, 0, 0.6925], ["Mn", "2a", 0, 0, 0], ["Mn", "2d", 0, 0.5, 0.5], ["O", "4i", 0.3361, 0, 0.4429], ["Se", "4i", 0.0467, 0, 0.2975], ["Se", "4i", 0.3571, 0, 0.029]], "relaxed_in": "r²SCAN", "starting_structure": "a guess, made by putting other elements into another crystal's structure, and relaxing or resizing it with learned potentials"}, "values": {"conductivity_W_per_m_K": 3.3, "conductivity_by_axis_W_per_m_K": {"a": 3.3, "b": 3.9, "c": 2.5}, "isotopically_pure_conductivity_W_per_m_K": 3.3, "conductivity_in_100_nm_grains_W_per_m_K": 2.6, "conductivity_by_axis_within_one_100_nm_grain_W_per_m_K": {"a": 2.6, "b": 3.1, "c": 2.0}, "frequency_below_which_heat_is_carried_in_100_nm_grains_cm-1": {"50%": 68, "90%": 138}, "percent_of_heat_by_the_lowest_three_branches_in_100_nm_grains": 59, "lattice_thermal_diffusivity_mm2_per_s": 1.7, "isochoric_heat_capacity_MJ_per_m3_K": 1.96, "heat_carriers": {"median_free_path_nm": 16, "median_speed_km_per_s": 2.2, "median_lifetime_ps": 7.2, "percent_of_heat_capacity_that_carries_half_the_heat": 2.2}, "frequency_below_which_heat_is_carried_cm-1": {"50%": 61, "90%": 130}, "percent_of_heat_by_frequency_cm-1": {"0 to 20": 5, "20 to 40": 23, "40 to 60": 20, "60 to 80": 21, "80 to 100": 10, "100 to 120": 7, "120 to 140": 6, "140 to 160": 3, "over 160": 5}, "percent_of_heat_by_branch": {"1": 20, "2": 23, "3": 23, "4": 6, "5": 6, "6": 2, "7 to 30": 21}, "modes_that_carry_the_most_heat": [{"branch": 3, "at": "q = (0, 1/13, 0)", "equivalent_wavevectors": 2, "frequency_cm-1": 32, "speed_km_per_s": 4.8, "lifetime_ps": 44, "percent_of_heat": 3.1}, {"branch": 3, "at": "q = (0, 0, 1/7)", "equivalent_wavevectors": 2, "frequency_cm-1": 25, "speed_km_per_s": 4.4, "lifetime_ps": 32, "percent_of_heat": 1.6}, {"branch": 3, "at": "q = (1/5, 1/13, 0)", "equivalent_wavevectors": 4, "frequency_cm-1": 42, "speed_km_per_s": 4.6, "lifetime_ps": 15, "percent_of_heat": 1.5}, {"branch": 3, "at": "q = (0, 1/13, 1/7)", "equivalent_wavevectors": 4, "frequency_cm-1": 38, "speed_km_per_s": 4.4, "lifetime_ps": 15, "percent_of_heat": 1.5}, {"branch": 3, "at": "q = (1/5, 0, 0)", "equivalent_wavevectors": 2, "frequency_cm-1": 29, "speed_km_per_s": 4.9, "lifetime_ps": 20, "percent_of_heat": 1.3}, {"branch": 2, "at": "q = (0, 0, 1/7)", "equivalent_wavevectors": 2, "frequency_cm-1": 13, "speed_km_per_s": 2.4, "lifetime_ps": 86, "percent_of_heat": 1.3}, {"branch": 1, "at": "q = (1/5, 0, 0)", "equivalent_wavevectors": 2, "frequency_cm-1": 14, "speed_km_per_s": 2.4, "lifetime_ps": 78, "percent_of_heat": 1.3}, {"branch": 3, "at": "q = (1/5, 1/13, 1/7)", "equivalent_wavevectors": 4, "frequency_cm-1": 49, "speed_km_per_s": 4.4, "lifetime_ps": 12, "percent_of_heat": 1.0}], "heat_capacity_weighted_anharmonic_linewidth_percent_of_frequency": 2.2, "cubic_forces_at_classical_thermal_displacements_percent_of_harmonic": 18, "four_phonon_percent_of_heat_carrying_phonons_scattering": 7, "tunnelling_percent_of_conductivity": 6}, "ground_state": {"method": "r²SCAN", "program": "dft", "energy_above_hull_meV_per_atom": 2, "magnetic_order": "ferromagnetic"}, "notes_on_the_results": {"notes": ["The conductivity would be 8% higher without four-phonon scattering, and 1% lower in the relaxation-time approximation.", "Our own correction for the longest sound waves, which phono3py's mesh samples poorly, gives 9% of the conductivity.", "The grains' walls are taken to scatter every phonon. The conductivity in grains includes 0.18 W/(m K) of tunnelling, which was calculated again with the walls' scattering added to the modes' widths. The values by axis within one grain include tunnelling.", "Tunnelling isn't calculated again for the mean values without four-phonon scattering and with one isotope of each element, but is held at 0.18 W/(m K).", "By the fitted force constants, the lowest optical mode at Γ is 76 cm⁻¹, moving the atoms mostly along b, with 47% of its kinetic energy on Se (45% on Se2), 30% on Mn (24% on Mn1) and 21% on La; and the lowest mode of the waves that double the cell, at q = (0, 0, 1/2), is 41 cm⁻¹, moving the atoms mostly along b, with 56% of its kinetic energy on La, 25% on Se (23% on Se1) and 13% on Mn (13% on Mn2). A mode can be low because its atoms are heavy, so these shares needn't show which atom is held most loosely.", "A separate calculation of its harmonic spectrum, by frozen waves, found no imaginary mode at its own wavevectors."]}, "run_times": {"this_property": ["Drawing of randomly displaced supercells: 2 s on 4 vCPUs (AMD EPYC).", "r²SCAN single point, 146 runs (spin-polarised): from 30 s (30 atoms, 3×3×3 k-mesh) to 2.9 min (50 atoms, 48 k-points) on 16 vCPUs (AMD EPYC), summing to 2.6 h.", "phono3py and FourPhonon, phonon Boltzmann transport with three-phonon scattering and randomly sampled four-phonon processes, after a fit of force constants to given forces (10 atoms, 910 three-phonon q-points): 5.0 min on 16 vCPUs (AMD EPYC).", "Together these used 42 vCPU-hours."]}}